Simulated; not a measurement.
{"formula": "Bi12GeO20", "space_group": "I23", "property": "relaxed structure and formation energy", "method": {"name": "r²SCAN", "program": "dft", "known_error": "On oxides and halides in our tests, it missed measured formation enthalpies by 0.07 eV per atom and volumes by 1% on average. Its competing phases and elements may have used one too. Put on one zero, their energies agreed within 0.13 meV per atom in nine of ten, but about one magnetic run in fifty ended in another state."}, "notes": ["A learned potential took the relaxation's first steps, and DFT finished it. No distortion of lower symmetry was looked for, except any that an order of spins or orbitals brings, so the crystal may be unstable against one.", "The values with spin–orbit coupling rest on a further run, with no atom moved. All the others leave it out. In our tests on four compounds of Pb, formation energies lay 0.12 eV per atom below measured enthalpies on average without the coupling, and 0.03 below with it.", "The hull is built from a list of measured and predicted phases of these elements, in the same method. Most of those were relaxed by a learned potential and then loosely by DFT, which in a few left the potential's cell as it was.", "Without spin–orbit coupling, which lowers free atoms of Tl, Pb, Bi and Po, the cohesive energy is too high.", "A label such as O1 counts that element's sites, in the structure's order.", "The formation energy is relative to rhombohedral Bi, diamond Ge and O₂ molecules.", "Our list of phases has no other structure of this formula, so none was compared.", "With spin–orbit coupling a gap in r²SCAN is usually too narrow, so it needn't be nearer the real one than the gap without."], "caution": "Some of these results are doubtful; see the notes after them.", "values": {"formation_energy_eV_per_atom": -1.363, "energy_above_hull_meV_per_atom": 0, "cohesive_energy_eV_per_atom": 4.03, "band_gap_eV": 2.94, "gap_is_direct": false, "least_direct_gap_eV": 3.28, "density_g_per_cm3": 9.1, "volume_Å3_per_atom": 16.04, "magnetic_order": "none", "formation_energy_with_spin_orbit_eV_per_atom": -1.208, "band_gap_with_spin_orbit_eV": 2.62, "least_direct_gap_with_spin_orbit_eV": 2.84, "dimensions_of_bonding": 3, "is_polar": false, "nearest_neighbours_Å": {"Ge–O": 1.77, "Bi–O": 2.08}, "neighbours": {"Bi": "5 O (3 at 2.08 to 2.22 and 2 at 2.61 to 2.64 Å) [1 more O at 3.11 Å]", "Ge": "4 O at 1.77 Å [GeO₄ tetrahedron]", "O1": "1 Ge at 1.77 Å and 3 Bi at 2.64 Å", "O2": "3 Bi at 2.22 Å", "O3": "3 Bi (1 at 2.08, 1 at 2.22 and 1 at 2.61 Å, the nearest two 120° apart)"}, "shortest_distances_of_other_pairs_Å": {"Bi–Bi": 3.61, "Bi–Ge": 3.72}, "lowest_mixture_of_other_formulas": [{"formula": "Bi2O3", "space_group": "P2_1/c", "share_of_atoms": 0.808, "formation_energy_eV_per_atom": -1.284, "structure_is_from": "the Materials Project"}, {"formula": "Bi4Ge3O12", "space_group": "I-43d", "share_of_atoms": 0.192, "formation_energy_eV_per_atom": -1.602, "structure_is_from": "the Materials Project"}], "energy_above_that_mixture_meV_per_atom": -19}, "measured": ["Measured at an unlisted temperature: a = 10.145 Å (Abrahams et al., Journal of Chemical Physics 47, 4034, 1967; COD 1534137). The relaxed volume is 1.4% larger. In the measured cell, the relaxed fractional coordinates put every atom within 0.06 Å of its measured place.", "The measured band gap is 3.25 eV, at an unstated temperature, taken here to be of the form with space group I23 (quoted by Matusevich, thesis, 2011).", "The measured melting point is 1203 K (quoted by Matusevich, thesis, 2011).", "The measured static permittivity is 38.7 (quoted by Matusevich, thesis, 2011).", "A measured gap includes the effects of vibrations and of spin–orbit coupling, which usually narrow it, and an optical one is lower again by the exciton's binding. Where the gap is indirect, a value that isn't said to be direct or indirect may be the lowest direct gap.", "Measured: density 9.2 g/cm³ (cubic, X-ray density).", "Measured: density 9230 kg/m³, or 9.23 g/cm³ (cubic, single crystal).", "Measured: optical gap 3.2 eV (sillenite, single crystal, approximate, uncertainty 0.5 eV).", "Measured: optical gap 3.0 eV (approximate absorption edge).", "Measured: volume 15.82 Å³/atom (diffraction)."], "structure": {"cell": {"a": 10.191}, "sites": [["Bi", "24f", 0.0165, 0.1762, 0.6813], ["Ge", "2a", 0, 0, 0], ["O", "8c", 0.1004, 0.1004, 0.1004], ["O", "8c", 0.3049, 0.3049, 0.3049], ["O", "24f", 0.0127, 0.3663, 0.2514]], "relaxed_in": "r²SCAN", "before_relaxation": {"source": "a measured one from the Crystallography Open Database", "space_group": "I23", "cell": {"a": 10.145}, "sites": [["Bi", "24f", 0.0157, 0.1759, 0.6816], ["Ge", "2a", 0, 0, 0], ["O", "8c", 0.0977, 0.0977, 0.0977], ["O", "8c", 0.3019, 0.3019, 0.3019], ["O", "24f", 0.0145, 0.3655, 0.2477]]}}, "notes_on_the_results": {"notes": ["Through its 5 O, Bi shares an edge with 1 Bi, and corners with 8 Bi (Bi–O–Bi 105 to 120°) and 1 Ge. Through its 4 O, Ge shares corners with 12 Bi.", "The relaxed crystal is itself among the listed phases, one from the Materials Project, and the Materials Project or the COD lists a sample in its space group.", "No moments survive from a start with parallel spins.", "The band gap is indirect, from Γ to H. The least direct gap lies at a point near k = (0.6, 0, 0). Here k is in the reciprocal axes of the conventional cell.", "Its band edges weren't searched for again with spin–orbit coupling, so its gap with that may be too wide.", "Without spin–orbit coupling, a wide gap in r²SCAN of an oxide of Bi is typically within about 10% of the measured edge of absorption."]}, "run_times": {"relaxation_and_ground_state": ["r²SCAN single point (33 atoms, 3×3×3 k-mesh, spin-polarised): 26 s on 16 vCPUs (Intel Xeon).", "r²SCAN single point (33 atoms, 3×3×3 k-mesh): 17 s on 4 vCPUs (Intel Xeon 6975P-C).", "r²SCAN relaxation (33 atoms, 3×3×3 k-mesh, 6 steps): 11 s on 16 vCPUs (AMD EPYC).", "r²SCAN relaxation (33 atoms, 5×5×5 k-mesh, 2 steps): 3 s on one H100 GPU.", "r²SCAN single point with band energies, 2 runs (33 atoms, 3×3×3 k-mesh): 17 s (bands at 37 k-points) and 29 s (bands at 25 k-points) on 16 vCPUs.", "r²SCAN+SOC single point with band energies (33 atoms, 3×3×3 k-mesh, bands at 10 k-points): 52 s on 16 vCPUs (Intel Xeon).", "Together these used 37 vCPU-minutes and 3 s of an H100."]}}